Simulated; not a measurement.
{"material": "amorphous SiO₂/largely crystalline HfO₂ with an oxide layer of 50% Tc and 50% Yb", "family": "dipole layers between amorphous silica and largely crystalline hafnia", "design": {"dopant": "Tc", "codopant": "Yb", "share": 50}, "added_cations_1e14_per_cm2": {"Tc": 3.63, "Yb": 3.63}, "method": "Learned potentials made this structure. NEP89 quenched the two films, and PET-MAD relaxed them, and then, with every mass set to 25 u, melted the middle of the stack at 5000 K, held it at 3200 K for 4.5 ps, cooled it to 1400 K in 9 ps and then to 100 K, and relaxed it. r²SCAN in VASP at 420 eV (PAW, Γ point, dipole correction) then relaxed it for up to 12 steps, towards 0.12 eV/Å. Atoms tagged 0 stayed where the potentials put them, and those tagged 2 moved as one body. A threshold shift is the vacuum step of a blank, which is the same stack with a layer of HfO₂, less this stack's. The learned potential is poor for open 4f shells, so it melted Lu in place of Yb, and only the DFT relaxation tells the two apart. There Yb is trivalent, with its 4f electrons held in the core, so their levels are left out of the gap. In trials with Tc alone, no chain of bonds joined the silica to the hafnia in 8 of 11 cells. The shift of such a cell is that of two separate faces with the oxide between them, and not of a bonded gate stack. Our DFT code has no PAW file of Eu, Gd or Yb with 4f in the core, so VASP calculated these cells. The undoped ones are our DFT code's.", "check_against_measurements": "This method missed its check: for six elements, differences between mean shifts were 0.32 V off, where 0.25 was allowed and predicting no change gives 0.44. That supports a large change's direction, and not its size. The other quantities are unchecked. No measured shift was compared for Tc. No measured shift was compared for Yb.", "limits": "There is no silicon channel, gate metal or fixed charge, and the layer was put at the interface by hand. The potentials have no explicit long-range electrostatics. PET-MAD's energies favour large dipoles more than r²SCAN's do, so it probably exaggerates differences between layers. The slab's free faces can set its gap. The melt's height is fixed by an assumed volume for each oxide, which the added thickness mostly repeats.", "note": "This is one small glass. Its step scatters from glass to glass by 0.6 to 1.2 V, depending on the layer, so only the mean of many is a prediction. A state's shares are of its weight inside VASP's PAW spheres, and another division would give other shares.", "zero_of_the_shifts": "The blank only adds HfO₂ to HfO₂, which should shift nothing, yet its vacuum step lies 0.26 ± 0.05 V from that of the stack with no layer, for an unknown cause. So the zero of these shifts is unsure by about that much, and those from the blank were mostly more negative than the measured ones.", "r2SCAN": {"vacuum_step_hafnia_less_silica_eV": -0.591, "slab_gap_eV": 1.552, "highest_filled_state_shares": {"O": 0.89, "Si": 0.0, "Hf": 0.01, "Yb": 0.08, "Tc": 0.01}, "lowest_empty_state_shares": {"O": 0.35, "Si": 0.0, "Hf": 0.02, "Yb": 0.02, "Tc": 0.61}, "threshold_shift_V": -0.929, "largest_force_left_eV_per_angstrom": 0.94, "dopants": {"Tc": {"effective_coordination_number": 4.01, "oxygen_bond_angstrom": 1.723, "share_of_its_oxygens_on_Si": 0.0, "share_of_its_oxygens_on_Hf": 0.29}, "Yb": {"effective_coordination_number": 4.37, "oxygen_bond_angstrom": 2.127, "share_of_its_oxygens_on_Si": 0.45, "share_of_its_oxygens_on_Hf": 0.2}}, "Si_O_Si_bridges": 43, "oxygens_on_one_Si": 9, "O_O_bonds": 0}, "structure_from_the_learned_potentials": {"cell_angstrom": [10.5, 10.5, 31.0], "elements": "O Si O Si O O O Si O O Si Si O O Si Si O Si O Si O O O O O O Si O O Si Si O Si O O O O O O O O O Si O Si Si Si Si O O O O O O O O Si Si O O O O Si Si O O Si O O O O Si O O Hf O Hf O O O O O O O Hf Hf O Hf O O O O O O O O O O O Hf O Hf O O O Hf Hf O Hf O Hf O O O O Hf O O O O O Hf Hf Hf O Hf O Hf O O O O O Hf Hf O Hf Hf Hf O Hf O Hf O O Yb O Tc O Tc O O O O Yb Yb O O O O O O O Tc O O O Tc O O O Yb", "tags": "1001101011100111000101100011100111001000000110010111100010001011001111101211211111111112221221112222222121112221222121212221111122212112222111221111111111111111111111111111", "positions_angstrom": [[6.6, 1.71, 12.616], [8.084, 5.656, 6.716], [2.458, 1.23, 7.912], [1.564, 2.168, 11.219], [4.315, 6.218, 10.033], [4.621, 7.228, 5.621], [2.271, 3.026, 10.03], [8.967, 0.831, 7.3], [4.324, 7.241, 12.494], [6.041, 8.018, 10.612], [3.269, 0.356, 12.753], [7.81, 8.662, 6.918], [7.625, 8.585, 8.551], [6.304, 5.667, 11.815], [5.21, 6.76, 11.285], [6.552, 9.135, 9.635], [8.011, 5.58, 8.344], [2.859, 3.557, 5.883], [8.404, 7.239, 6.389], [7.864, 5.657, 12.243], [5.014, 1.647, 7.359], [8.603, 6.346, 10.948], [8.795, 1.752, 10.958], [6.356, 9.006, 6.286], [0.539, 3.223, 8.081], [4.599, 8.04, 8.084], [5.891, 1.093, 11.331], [9.43, 4.121, 9.922], [8.194, 6.341, 13.662], [5.016, 5.669, 6.035], [3.93, 6.607, 8.511], [7.092, 10.321, 10.853], [1.251, 7.361, 9.422], [0.301, 2.983, 11.973], [9.648, 1.973, 6.352], [4.716, 5.544, 7.613], [1.047, 0.856, 10.462], [10.43, 6.488, 9.068], [6.643, 5.344, 5.951], [5.637, 10.237, 8.874], [2.336, 6.854, 8.268], [2.965, 3.714, 7.495], [6.07, 1.26, 8.506], [5.932, 1.997, 9.968], [8.408, 5.834, 15.241], [10.417, 3.417, 6.562], [4.815, 8.59, 6.555], [7.503, 1.089, 13.911], [9.85, 0.458, 8.595], [9.617, 9.678, 10.835], [6.617, 0.196, 14.835], [2.531, 1.805, 12.415], [1.644, 7.108, 10.926], [3.967, 4.629, 5.288], [7.546, 1.38, 7.859], [0.984, 8.976, 9.16], [8.618, 0.223, 11.497], [3.644, 0.997, 6.77], [3.87, 9.921, 6.34], [9.304, 4.615, 6.331], [4.523, 0.358, 11.63], [1.226, 3.705, 5.58], [9.12, 5.689, 9.549], [9.319, 3.253, 11.252], [8.76, 9.914, 6.513], [3.258, 1.998, 5.524], [0.194, 10.216, 9.727], [9.68, 4.798, 15.252], [3.764, 0.44, 14.244], [8.485, 4.11, 12.346], [8.588, 0.122, 13.076], [2.073, 2.758, 8.447], [7.812, 1.25, 17.725], [3.177, 9.164, 23.89], [6.751, 6.709, 21.556], [2.141, 7.845, 15.185], [1.424, 8.05, 24.176], [1.48, 2.493, 22.053], [10.327, 4.976, 19.898], [2.794, 0.906, 17.033], [6.268, 0.058, 19.732], [6.376, 7.81, 19.978], [4.861, 7.803, 22.1], [1.399, 7.809, 21.938], [3.162, 6.319, 21.569], [1.536, 8.924, 20.136], [4.991, 0.012, 21.834], [10.175, 0.136, 25.278], [8.424, 4.234, 25.704], [4.923, 4.234, 25.712], [4.882, 2.536, 22.007], [8.426, 1.428, 25.653], [1.427, 9.488, 25.702], [3.04, 4.944, 20.05], [10.162, 2.436, 20.143], [1.364, 3.066, 18.18], [10.174, 9.164, 23.889], [8.423, 9.486, 25.704], [4.924, 6.677, 25.655], [3.176, 5.384, 25.28], [10.172, 1.387, 23.694], [3.177, 0.133, 25.281], [1.422, 6.678, 25.647], [8.501, 7.692, 22.089], [1.421, 1.43, 25.651], [10.162, 6.504, 21.469], [6.608, 3.891, 17.142], [3.202, 7.704, 20.091], [6.675, 0.134, 25.281], [3.177, 3.914, 23.89], [8.423, 2.798, 24.178], [1.19, 10.464, 21.437], [6.671, 3.915, 23.891], [3.176, 1.387, 23.698], [4.925, 9.485, 25.708], [1.435, 3.749, 20.431], [6.669, 6.638, 23.699], [3.172, 2.449, 20.06], [6.672, 9.166, 23.888], [6.703, 2.745, 20.1], [10.174, 6.636, 23.694], [8.423, 8.049, 24.178], [6.673, 5.383, 25.282], [3.178, 1.107, 21.537], [1.354, 6.06, 17.3], [8.56, 3.685, 20.127], [8.382, 0.154, 21.349], [6.696, 1.266, 21.575], [1.427, 4.236, 25.704], [3.176, 6.637, 23.697], [4.928, 1.428, 25.657], [5.446, 4.575, 18.523], [8.426, 6.675, 25.648], [4.783, 3.801, 20.205], [4.848, 9.002, 20.468], [10.176, 3.912, 23.889], [4.925, 8.047, 24.179], [1.426, 2.798, 24.177], [10.176, 5.384, 25.277], [5.108, 5.343, 21.473], [10.036, 1.124, 21.656], [1.36, 5.26, 21.867], [4.924, 2.797, 24.181], [6.673, 1.389, 23.697], [2.304, 9.638, 12.459], [9.777, 6.144, 18.044], [8.794, 6.915, 16.374], [2.341, 7.438, 16.849], [10.457, 7.578, 19.737], [3.027, 4.345, 14.489], [3.968, 7.355, 17.226], [4.302, 3.729, 13.59], [8.548, 9.213, 18.399], [1.927, 3.079, 14.998], [10.23, 3.045, 14.489], [4.911, 0.609, 15.889], [8.367, 2.238, 14.578], [0.684, 0.366, 18.717], [8.409, 2.616, 22.075], [6.014, 9.613, 17.228], [7.018, 5.089, 15.657], [3.662, 5.135, 15.845], [5.521, 2.436, 16.514], [1.262, 1.467, 17.538], [2.078, 5.467, 13.566], [8.38, 4.307, 18.201], [1.706, 8.693, 17.856], [7.24, 10.249, 18.259], [8.216, 5.359, 21.158], [3.224, 10.192, 19.992], [0.152, 1.526, 16.217], [2.359, 7.616, 12.772]]}, "structure_after_r2SCAN": {"cell_angstrom": [10.5, 10.5, 31.0], "elements": "O Si O Si O O O Si O O Si Si O O Si Si O Si O Si O O O O O O Si O O Si Si O Si O O O O O O O O O Si O Si Si Si Si O O O O O O O O Si Si O O O O Si Si O O Si O O O O Si O O Hf O Hf O O O O O O O Hf Hf O Hf O O O O O O O O O O O Hf O Hf O O O Hf Hf O Hf O Hf O O O O Hf O O O O O Hf Hf Hf O Hf O Hf O O O O O Hf Hf O Hf Hf Hf O Hf O Hf O O Yb O Tc O Tc O O O O Yb Yb O O O O O O O Tc O O O Tc O O O Yb", "tags": "1001101011100111000101100011100111001000000110010111100010001011001111101211211111111112221221112222222121112221222121212221111122212112222111221111111111111111111111111111", "positions_angstrom": [[6.627, 1.691, 12.628], [8.084, 5.656, 6.716], [2.458, 1.23, 7.912], [1.546, 2.182, 11.225], [4.29, 6.229, 10.034], [4.621, 7.228, 5.621], [2.272, 3.013, 10.028], [8.967, 0.831, 7.3], [4.276, 7.289, 12.496], [6.008, 8.035, 10.611], [3.305, 0.507, 12.879], [7.81, 8.662, 6.918], [7.625, 8.585, 8.551], [6.254, 5.694, 11.799], [5.162, 6.791, 11.292], [6.546, 9.134, 9.637], [8.011, 5.58, 8.344], [2.859, 3.557, 5.883], [8.404, 7.239, 6.389], [7.831, 5.708, 12.148], [5.014, 1.647, 7.359], [8.557, 6.373, 10.85], [8.797, 1.727, 11.008], [6.356, 9.006, 6.286], [0.539, 3.223, 8.081], [4.599, 8.04, 8.084], [5.886, 1.118, 11.346], [9.422, 4.099, 9.893], [8.29, 6.526, 13.444], [5.016, 5.669, 6.035], [3.93, 6.607, 8.511], [7.066, 10.326, 10.845], [1.252, 7.365, 9.427], [0.283, 3.033, 11.935], [9.648, 1.973, 6.352], [4.716, 5.544, 7.613], [1.042, 0.842, 10.499], [10.43, 6.488, 9.068], [6.643, 5.344, 5.951], [5.637, 10.237, 8.874], [2.336, 6.854, 8.268], [2.965, 3.714, 7.495], [6.07, 1.26, 8.506], [5.928, 2.002, 9.966], [8.454, 6.051, 15.025], [10.417, 3.417, 6.562], [4.815, 8.59, 6.555], [7.573, 1.122, 13.917], [9.85, 0.458, 8.595], [9.596, 9.669, 10.826], [6.689, 0.45, 15.028], [2.485, 1.891, 12.461], [1.644, 7.185, 10.948], [3.967, 4.629, 5.288], [7.546, 1.38, 7.859], [0.984, 8.976, 9.16], [8.588, 0.189, 11.52], [3.644, 0.997, 6.77], [3.87, 9.921, 6.34], [9.304, 4.615, 6.331], [4.492, 0.446, 11.686], [1.226, 3.705, 5.58], [9.129, 5.67, 9.52], [9.277, 3.254, 11.243], [8.76, 9.914, 6.513], [3.258, 1.998, 5.524], [0.186, 10.214, 9.736], [9.628, 4.914, 15.069], [3.854, 0.763, 14.333], [8.413, 4.155, 12.264], [8.495, -0.012, 13.084], [2.073, 2.758, 8.447], [7.784, 0.538, 18.115], [2.681, 9.732, 23.786], [6.269, 7.27, 21.519], [1.969, 7.912, 15.207], [0.929, 8.617, 24.072], [0.973, 3.094, 21.961], [9.811, 5.549, 19.864], [2.746, 1.424, 17.207], [5.728, 0.457, 19.648], [5.939, 8.53, 19.934], [4.411, 8.369, 22.02], [0.912, 8.389, 21.887], [2.679, 6.907, 21.48], [1.062, 9.521, 20.089], [4.466, 0.635, 21.846], [9.68, 0.704, 25.175], [7.928, 4.802, 25.601], [4.427, 4.801, 25.608], [4.374, 3.132, 21.922], [7.931, 1.996, 25.55], [0.931, 10.056, 25.598], [2.548, 5.53, 20.001], [9.671, 3.017, 20.036], [0.983, 3.474, 18.097], [9.678, 9.732, 23.785], [7.928, 10.054, 25.601], [4.429, 7.245, 25.551], [2.68, 5.952, 25.177], [9.676, 1.955, 23.59], [2.681, 0.701, 25.177], [0.926, 7.246, 25.544], [8.005, 8.255, 21.991], [0.925, 1.997, 25.547], [9.696, 7.094, 21.397], [6.107, 4.641, 16.999], [2.724, 8.326, 20.067], [6.179, 0.702, 25.177], [2.682, 4.482, 23.786], [7.927, 3.366, 24.075], [0.667, 11.055, 21.369], [6.175, 4.483, 23.787], [2.681, 1.955, 23.595], [4.43, 10.053, 25.604], [0.937, 4.346, 20.35], [6.174, 7.206, 23.595], [2.67, 3.052, 19.991], [6.177, 9.734, 23.785], [6.205, 3.292, 20.039], [9.679, 7.204, 23.59], [7.928, 8.617, 24.074], [6.178, 5.951, 25.179], [2.66, 1.749, 21.485], [0.957, 6.428, 17.424], [8.044, 4.25, 20.041], [7.888, 0.721, 21.259], [6.204, 1.799, 21.442], [0.932, 4.804, 25.6], [2.68, 7.205, 23.593], [4.432, 1.996, 25.553], [4.954, 5.156, 18.487], [7.93, 7.243, 25.545], [4.293, 4.38, 20.13], [4.295, 9.696, 20.496], [9.68, 4.48, 23.786], [4.429, 8.615, 24.076], [0.931, 3.366, 24.073], [9.68, 5.952, 25.174], [4.642, 5.952, 21.355], [9.531, 1.716, 21.556], [0.872, 5.851, 21.777], [4.428, 3.365, 24.077], [6.178, 1.957, 23.593], [2.352, 9.757, 12.696], [9.26, 6.738, 18.018], [8.968, 7.218, 16.005], [1.995, 7.717, 16.916], [10.05, 8.186, 19.707], [3.257, 4.444, 14.499], [3.56, 7.433, 17.403], [4.4, 3.735, 13.503], [7.775, 8.407, 18.22], [2.09, 3.283, 15.061], [10.359, 3.227, 14.377], [4.974, 0.98, 16.011], [8.611, 2.254, 14.316], [0.417, 0.794, 18.667], [7.921, 3.18, 21.972], [5.535, 9.692, 17.258], [6.97, 5.528, 15.456], [4.071, 5.186, 15.812], [5.587, 2.866, 16.567], [1.126, 1.866, 17.525], [2.262, 5.547, 13.612], [7.799, 4.954, 18.16], [1.415, 9.124, 17.738], [6.737, 9.783, 18.503], [7.674, 5.93, 21.064], [2.726, 10.827, 19.992], [0.199, 1.751, 16.09], [2.326, 7.709, 12.839]]}, "run_times": ["melt and quench of 2 cells with the learned potential PET-MAD, 64 runs (172 atoms): 3,918 to 6,129 s each on 4 vCPUs (AMD EPYC).", "r²SCAN relaxation in VASP, 125 runs (172 atoms): 1,512 to 23,569 s each on 16 vCPUs (AMD EPYC, Intel Xeon).", "HSE06 single point in VASP, 4 runs (172 atoms): 1,584 to 2,868 s each on 16 vCPUs (AMD EPYC).", "r²SCAN relaxation in VASP, with no result as it passed its time limit, 2 runs: 24,004 s each on 16 vCPUs (AMD EPYC)."]}